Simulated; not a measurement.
{"material": "amorphous SiO₂/largely crystalline HfO₂ with an oxide layer of 75% B and 25% Pm", "family": "dipole layers between amorphous silica and largely crystalline hafnia", "design": {"dopant": "B", "codopant": "Pm", "share": 25}, "added_cations_1e14_per_cm2": {"B": 5.44, "Pm": 1.81}, "method": "Learned potentials made this structure. NEP89 quenched the two films, and PET-MAD relaxed them, and then, with every mass set to 25 u, melted the middle of the stack at 5000 K, held it at 3200 K for 4.5 ps, cooled it to 1400 K in 9 ps and then to 100 K, and relaxed it. r²SCAN in our DFT code at 500 eV (PAW, Γ point, dipole correction) then relaxed it for up to 12 steps, towards 0.12 eV/Å. Atoms tagged 0 stayed where the potentials put them, and those tagged 2 moved as one body. The undoped stacks' and crystalline oxides' values were calculated beforehand in our DFT code, with the same PAW files. A threshold shift is the vacuum step of a blank, which is the same stack with a layer of HfO₂, less this stack's. The learned potential is poor for open 4f shells, so it melted La in place of Pm, and only the DFT relaxation tells the two apart. There Pm is trivalent, with its 4f electrons held in the core, so their levels are left out of the gap.", "check_against_measurements": "This method missed its check: for six elements, differences between mean shifts were 0.32 V off, where 0.25 was allowed and predicting no change gives 0.44. That supports a large change's direction, and not its size. The other quantities are unchecked. No measured shift was compared for B. No measured shift was compared for Pm.", "limits": "There is no silicon channel, gate metal or fixed charge, and the layer was put at the interface by hand. The potentials have no explicit long-range electrostatics. PET-MAD's energies favour large dipoles more than r²SCAN's do, so it probably exaggerates differences between layers. The slab's free faces can set its gap. The melt's height is fixed by an assumed volume for each oxide, which the added thickness mostly repeats.", "note": "This is one small glass. Its step scatters from glass to glass by 0.6 to 1.2 V, depending on the layer, so only the mean of many is a prediction. A state's shares are as our DFT code divides it among the atoms, and another division would give other shares.", "caution": "Some of these results are doubtful; see the notes after them.", "zero_of_the_shifts": "The blank only adds HfO₂ to HfO₂, which should shift nothing, yet its vacuum step lies 0.26 ± 0.05 V from that of the stack with no layer, for an unknown cause. So the zero of these shifts is unsure by about that much, and those from the blank were mostly more negative than the measured ones.", "threshold_shift_of_all_cells_V": {"mean": -0.311, "standard_error": 0.077, "cells": 128, "mean_from_the_stack_with_no_layer": -0.047}, "r2SCAN": {"vacuum_step_hafnia_less_silica_eV": -1.182, "slab_gap_eV": 4.361, "highest_filled_state_shares": {"Si": 0.0, "O": 0.95, "Hf": 0.05, "B": 0.0, "Pm": 0.0}, "lowest_empty_state_shares": {"Si": 0.0, "O": 0.4, "Hf": 0.6, "B": 0.0, "Pm": 0.01}, "threshold_shift_V": -1.123, "largest_force_left_eV_per_angstrom": 0.452, "dopants": {"B": {"effective_coordination_number": 2.96, "oxygen_bond_angstrom": 1.369, "share_of_its_oxygens_on_Si": 0.44, "share_of_its_oxygens_on_Hf": 0.5}, "Pm": {"effective_coordination_number": 5.91, "oxygen_bond_angstrom": 2.384, "share_of_its_oxygens_on_Si": 0.43, "share_of_its_oxygens_on_Hf": 0.71}}, "Si_O_Si_bridges": 40, "oxygens_on_one_Si": 16, "O_O_bonds": 0}, "structure_from_the_learned_potentials": {"cell_angstrom": [10.5, 10.5, 29.0], "elements": "Si O Si Si Si O O Si O O Si O O O O O Si O Si O O O O Si O Si Si O O O O Si O O O Si Si Si O O O Si Si Si Si O Si O O O O O O Si O O Si O O O O O O O O O Si O O Si O O Hf Hf O O O O Hf O Hf O O O O O O O Hf O O O O Hf Hf O O O Hf Hf O O Hf Hf O O O Hf O O O O O O O Hf Hf O Hf O O O O O O O O Hf O Hf O Hf Hf O O Hf O Hf O Hf O Hf Hf O B O O B B O Pm B O B O O O O O O O B Pm O", "tags": "00010100000110000111010101100011010000111011011010101100001101001110101121222121112211121121222212212221221122112221221111221112121121122122111111111111111111111111", "positions_angstrom": [[4.517, 4.554, 6.254], [3.075, 4.313, 6.948], [4.161, 9.939, 6.271], [6.861, 8.448, 14.714], [8.043, 7.101, 6.337], [4.112, 0.631, 10.308], [4.951, 3.144, 5.598], [3.866, 0.668, 8.752], [1.1, 3.578, 8.614], [8.564, 9.489, 8.703], [5.426, 1.963, 6.615], [1.571, 7.462, 12.465], [0.427, 5.851, 14.33], [9.339, 2.092, 8.342], [1.422, 2.11, 6.507], [8.844, 5.83, 5.74], [1.598, 0.598, 7.088], [5.473, 9.233, 14.478], [4.062, 0.318, 11.874], [8.008, 8.788, 13.516], [9.036, 8.365, 6.399], [8.828, 9.0, 10.985], [6.899, 2.22, 7.18], [6.071, 5.921, 11.288], [2.257, 0.732, 8.566], [8.309, 7.965, 12.087], [0.449, 6.362, 12.751], [7.51, 6.721, 7.834], [4.508, 1.939, 7.969], [8.569, 0.456, 6.446], [9.694, 3.459, 10.568], [0.089, 3.662, 11.919], [5.689, 4.797, 7.361], [3.475, 1.474, 12.816], [2.621, 10.382, 6.052], [6.006, 6.187, 8.133], [9.541, 4.578, 6.456], [8.461, 1.982, 6.961], [6.988, 7.219, 11.633], [5.766, 6.0, 9.708], [1.332, 2.632, 11.807], [9.264, 9.726, 7.235], [6.682, 1.196, 11.383], [2.616, 2.858, 12.809], [1.624, 3.633, 7.061], [5.669, 0.201, 12.178], [9.983, 4.518, 14.822], [5.227, 0.574, 5.8], [6.56, 6.884, 14.784], [0.638, 4.596, 6.197], [1.992, 3.073, 14.243], [5.017, 7.252, 7.413], [0.737, 5.15, 11.763], [4.112, 9.049, 15.331], [9.304, 4.631, 8.089], [4.519, 5.859, 5.263], [5.155, 7.275, 5.786], [0.322, 10.137, 7.28], [9.478, 6.961, 12.502], [0.27, 3.863, 16.1], [6.736, 7.377, 5.402], [4.756, 6.072, 12.184], [4.384, 8.617, 5.365], [4.37, 9.854, 7.911], [6.927, 4.598, 11.716], [8.606, 5.071, 15.445], [2.002, 8.874, 13.101], [8.979, 3.137, 5.939], [3.473, 5.635, 14.13], [10.008, 3.449, 8.975], [7.523, 0.356, 10.307], [3.845, 3.07, 16.26], [3.746, 2.845, 22.217], [2.14, 6.609, 19.624], [8.989, 1.434, 21.731], [3.748, 1.473, 23.691], [1.998, 3.963, 21.914], [6.474, 6.978, 17.729], [0.247, 2.848, 22.212], [7.394, 0.043, 19.686], [5.49, 0.844, 19.611], [1.999, 2.688, 18.098], [5.494, 1.434, 21.731], [3.744, 6.733, 23.662], [7.765, 9.0, 15.936], [2.057, 7.826, 17.974], [5.515, 9.76, 18.214], [2.001, 9.22, 21.903], [5.564, 6.499, 19.554], [9.093, 10.296, 17.76], [7.246, 4.294, 23.735], [1.224, 5.366, 18.33], [3.743, 4.291, 23.737], [0.249, 8.103, 22.183], [5.494, 5.441, 23.3], [8.995, 3.96, 21.92], [2.854, 8.507, 14.438], [3.752, 9.529, 23.721], [8.999, 0.178, 23.308], [6.838, 5.586, 16.2], [5.494, 3.961, 21.925], [0.248, 4.293, 23.729], [7.249, 8.1, 22.187], [9.713, 9.414, 14.993], [0.245, 6.733, 23.655], [5.492, 6.688, 21.709], [3.606, 2.569, 20.138], [7.432, 8.77, 18.296], [5.503, 9.218, 21.906], [1.998, 6.693, 21.704], [5.413, 2.224, 18.278], [7.571, 2.76, 19.988], [7.243, 1.475, 23.692], [0.25, 9.531, 23.721], [0.248, 1.474, 23.682], [9.04, 1.156, 19.675], [3.75, 8.1, 22.184], [7.243, 6.733, 23.663], [0.015, 3.835, 18.177], [3.863, 7.845, 19.84], [0.588, 7.869, 20.074], [3.594, 0.061, 19.707], [8.99, 6.689, 21.705], [7.253, 9.53, 23.726], [8.621, 4.411, 18.553], [9.895, 0.779, 15.724], [0.184, 0.034, 19.832], [1.998, 5.441, 23.293], [9.836, 3.693, 13.39], [7.244, 2.847, 22.218], [0.178, 2.694, 19.985], [0.245, 8.88, 18.367], [8.996, 5.441, 23.296], [3.775, 5.313, 19.459], [6.941, 7.901, 20.064], [5.501, 0.179, 23.31], [2.002, 1.437, 21.729], [3.952, 3.553, 18.41], [8.998, 9.218, 21.903], [2.002, 0.179, 23.307], [6.382, 4.684, 19.292], [1.902, 1.247, 19.618], [3.534, 9.3, 18.068], [9.449, 2.029, 17.73], [8.309, 9.793, 9.988], [4.692, 5.088, 16.914], [0.268, 8.467, 16.19], [6.829, 3.259, 11.603], [9.442, 0.89, 17.007], [7.518, 2.272, 12.336], [2.024, 1.626, 15.901], [3.926, 5.251, 12.926], [6.02, 2.564, 10.704], [4.811, 3.987, 16.02], [5.966, 3.979, 15.335], [0.645, 9.64, 13.566], [4.163, 7.928, 16.49], [3.673, 10.374, 16.126], [1.78, 10.465, 17.917], [3.611, 4.042, 12.331], [9.12, 7.82, 18.287], [7.542, 3.969, 19.278], [2.434, 6.282, 15.957], [3.076, 9.56, 12.109]]}, "structure_after_r2SCAN": {"cell_angstrom": [10.5, 10.5, 29.0], "elements": "Si O Si Si Si O O Si O O Si O O O O O Si O Si O O O O Si O Si Si O O O O Si O O O Si Si Si O O O Si Si Si Si O Si O O O O O O Si O O Si O O O O O O O O O Si O O Si O O Hf Hf O O O O Hf O Hf O O O O O O O Hf O O O O Hf Hf O O O Hf Hf O O Hf Hf O O O Hf O O O O O O O Hf Hf O Hf O O O O O O O O Hf O Hf O Hf Hf O O Hf O Hf O Hf O Hf Hf O B O O B B O Pm B O B O O O O O O O B Pm O", "tags": "00010100000110000111010101100011010000111011011010101100001101001110101121222121112211121121222212212221221122112221221111221112121121122122111111111111111111111111", "positions_angstrom": [[4.517, 4.554, 6.254], [3.075, 4.313, 6.948], [4.161, 9.939, 6.271], [7.55, 8.357, 14.497], [8.043, 7.101, 6.337], [4.2, 0.772, 10.282], [4.951, 3.144, 5.598], [3.866, 0.668, 8.752], [1.1, 3.578, 8.614], [8.564, 9.489, 8.703], [5.426, 1.963, 6.615], [2.03, 7.299, 12.268], [0.877, 5.788, 14.166], [9.339, 2.092, 8.342], [1.422, 2.11, 6.507], [8.844, 5.83, 5.74], [1.598, 0.598, 7.088], [6.116, 9.042, 14.254], [4.418, 0.255, 11.778], [8.647, 8.75, 13.305], [9.036, 8.365, 6.399], [9.36, 8.723, 10.757], [6.899, 2.22, 7.18], [6.344, 5.924, 11.264], [2.257, 0.732, 8.566], [8.779, 7.811, 11.933], [0.887, 6.224, 12.565], [7.51, 6.721, 7.834], [4.508, 1.939, 7.969], [8.569, 0.456, 6.446], [9.909, 3.359, 10.602], [0.485, 3.524, 11.832], [5.689, 4.797, 7.361], [3.864, 1.308, 12.87], [2.621, 10.382, 6.052], [6.006, 6.187, 8.133], [9.541, 4.578, 6.456], [8.461, 1.982, 6.961], [7.358, 7.178, 11.553], [5.837, 6.048, 9.728], [1.73, 2.491, 11.735], [9.264, 9.726, 7.235], [7.146, 1.178, 11.366], [2.979, 2.698, 12.804], [1.624, 3.633, 7.061], [6.033, 0.128, 11.916], [10.553, 4.415, 14.742], [5.227, 0.574, 5.8], [7.326, 6.784, 14.488], [0.638, 4.596, 6.197], [2.341, 2.803, 14.238], [5.017, 7.252, 7.413], [1.172, 4.984, 11.612], [4.771, 8.722, 15.104], [9.304, 4.631, 8.089], [4.519, 5.859, 5.263], [5.155, 7.275, 5.786], [0.322, 10.137, 7.28], [9.889, 6.728, 12.297], [0.974, 4.04, 16.04], [6.736, 7.377, 5.402], [5.113, 5.983, 12.287], [4.384, 8.617, 5.365], [4.37, 9.854, 7.911], [7.218, 4.584, 11.548], [9.152, 4.816, 15.418], [2.543, 8.661, 12.96], [8.979, 3.137, 5.939], [3.866, 5.405, 14.225], [10.008, 3.449, 8.975], [8.308, 0.33, 10.657], [4.555, 2.88, 16.062], [4.644, 2.544, 22.073], [3.097, 6.342, 19.494], [9.887, 1.133, 21.588], [4.646, 1.171, 23.548], [2.896, 3.662, 21.771], [7.224, 6.803, 17.534], [1.145, 2.547, 22.069], [8.25, -0.154, 19.438], [6.312, 0.663, 19.41], [2.803, 2.314, 17.899], [6.392, 1.133, 21.587], [4.641, 6.431, 23.518], [8.456, 8.857, 15.751], [2.866, 7.554, 17.852], [6.335, 9.593, 17.988], [2.899, 8.918, 21.759], [6.478, 6.222, 19.414], [10.008, 10.054, 17.416], [8.144, 3.992, 23.592], [2.407, 4.997, 18.126], [4.64, 3.989, 23.594], [1.147, 7.801, 22.04], [6.392, 5.14, 23.157], [9.892, 3.658, 21.777], [3.471, 8.247, 14.233], [4.65, 9.227, 23.578], [9.897, -0.123, 23.165], [7.37, 5.474, 15.902], [6.392, 3.659, 21.781], [1.146, 3.992, 23.586], [8.147, 7.798, 22.044], [10.452, 9.249, 15.036], [1.143, 6.431, 23.511], [6.39, 6.386, 21.565], [4.456, 2.275, 19.968], [8.213, 8.554, 18.13], [6.401, 8.916, 21.762], [2.896, 6.391, 21.561], [6.203, 2.077, 18.109], [8.474, 2.501, 19.86], [8.141, 1.173, 23.549], [1.148, 9.229, 23.578], [1.146, 1.172, 23.538], [9.904, 0.926, 19.539], [4.648, 7.799, 22.041], [8.141, 6.432, 23.52], [0.998, 3.586, 18.058], [4.735, 7.593, 19.664], [1.455, 7.532, 19.929], [4.467, -0.219, 19.537], [9.888, 6.388, 21.562], [8.151, 9.228, 23.583], [9.771, 4.181, 18.71], [11.001, 0.634, 15.59], [1.002, -0.269, 19.676], [2.896, 5.14, 23.15], [10.32, 3.575, 13.341], [8.141, 2.545, 22.074], [1.122, 2.378, 19.883], [1.085, 8.601, 18.278], [9.894, 5.139, 23.152], [4.737, 5.021, 19.424], [7.795, 7.695, 19.897], [6.399, -0.123, 23.166], [2.9, 1.135, 21.586], [4.673, 3.336, 18.24], [9.896, 8.916, 21.76], [2.899, -0.123, 23.163], [7.538, 4.589, 19.338], [2.758, 0.928, 19.481], [4.386, 9.019, 17.889], [10.391, 1.82, 17.603], [8.744, 9.701, 10.027], [5.628, 4.728, 16.916], [1.084, 8.11, 16.014], [7.155, 3.245, 11.505], [10.45, 0.714, 16.84], [7.69, 2.325, 12.437], [2.947, 1.32, 15.749], [4.313, 5.094, 13.005], [6.588, 2.468, 10.47], [5.488, 3.819, 15.799], [6.416, 4.012, 14.849], [1.227, 9.433, 13.501], [4.844, 7.604, 16.255], [4.4, 10.063, 15.916], [2.624, 10.158, 17.779], [3.979, 3.902, 12.362], [9.923, 7.628, 18.112], [8.611, 3.786, 19.299], [2.685, 6.232, 15.858], [3.56, 9.404, 11.956]]}, "notes_on_the_results": {"known_limit": "Where our DFT code holds a lanthanide's 4f shell in the core, it uses pslibrary's PAW files with an added f projector. That projector was set by agreement with VASP, so a repeat in VASP isn't wholly independent. "}, "run_times": ["melt and quench of 2 cells with the learned potential PET-MAD, 64 runs (164 atoms): 3,337 to 7,454 s each on 4 vCPUs (AMD EPYC).", "r²SCAN relaxation in our DFT code, 128 runs (164 atoms): 127 to 736 s each on 16 vCPUs (AMD EPYC, Intel Xeon).", "HSE06 single point in our DFT code, 4 runs (164 atoms): 388 to 731 s each on 16 vCPUs (AMD EPYC, Intel Xeon)."]}